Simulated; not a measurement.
{"formula": "CaY5As6", "space_group": "C2/m", "property": "plasma frequency and Fermi velocity", "method": {"name": "r²SCAN+rVV10", "program": "The DFT code and BoltzTraP2 26.3.1", "known_error": "In our tests on 28 metals, its plasma frequencies missed the measured ones by 13% in the median and were mostly too high, most of all in the magnets Fe and FeSn, at 1.7 and 2.6 times the measured."}, "notes": ["BoltzTraP2 interpolated the bands from 205 irreducible k-points. The sums over the Fermi surface are at 300 K, without spin–orbit coupling. The plasma frequency is Drude's, unscreened. All electrons are taken to have one mean free path λ, which isn't calculated. Correlations that make electrons heavier are left out."], "values": {"plasma_frequency_eV": 2.85, "rms_fermi_velocity_1e5_m_per_s": 5.9, "resistivity_times_mean_free_path_1e-16_ohm_m2": 37.3, "lowest_plasma_frequency_eV": 2.82, "highest_plasma_frequency_eV": 2.86, "resistivity_times_mean_free_path_along_best_axis_1e-16_ohm_m2": 37.1, "resistivity_times_mean_free_path_along_worst_axis_1e-16_ohm_m2": 37.6}, "structure": {"cell": {"a": 7.141, "b": 12.364, "c": 7.129, "beta": 109.49}, "sites": [["Ca", "2a", 0, 0, 0], ["Y", "2d", 0, 0.5, 0.5], ["Y", "4g", 0, 0.3329, 0], ["Y", "4h", 0, 0.1653, 0.5], ["As", "4i", 0.2544, 0, 0.7474], ["As", "8j", 0.2463, 0.3307, 0.7474]], "relaxed_in": "r²SCAN+rVV10", "starting_structure": "a calculated one from the Alexandria database"}, "ground_state": {"method": "r²SCAN+rVV10", "program": "dft", "energy_above_hull_meV_per_atom": 33, "magnetic_order": "none"}, "notes_on_the_results": {"notes": ["The plasma frequency is 2.82 eV at 18° from the normal to the ab plane and 2.86 across that direction, with a root mean square of 2.85. On their own k-mesh, these sums have 0.22 states per eV and atom at the Fermi level.", "The resistivity times λ is 37.1 × 10⁻¹⁶ Ω m² at 3° from [10−1], 37.2 along b and 37.6 at 3° from [101], with a harmonic mean of 37.3."]}, "run_times": {"this_property": ["r²SCAN+rVV10 single point with band energies, 3 runs (12 atoms, 180 k-points): from 14 s (bands at 88 k-points) to 24 s (bands at 205 k-points) on 16 vCPUs (AMD EPYC), summing to 56 s.", "BoltzTraP2, band interpolation and Boltzmann transport, 2 runs (12 atoms, 5 bands): 4 s (88 irreducible k-points) and 4 s (205 irreducible k-points) on 4 vCPUs (AMD EPYC).", "Together these used 15 vCPU-minutes."]}}